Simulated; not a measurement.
{"formula": "CsSrCuF6", "space_group": "Imma", "property": "effective masses", "method": {"name": "r²SCAN without spin–orbit coupling or phonons, as the bare bands' conductivity masses, averaged over each edge's carriers at 300 K", "program": "The DFT code and BoltzTraP2 26.3.1"}, "notes": ["A carrier's mass is the harmonic mean over directions.", "The distance to the next band is the least at one k-point, among the states within 0.1 eV of the edge.", "The moments are held in their order, which a real crystal may have lost at 300 K. Another order, even of nearly the same energy, can halve or double a heavy mass.", "Values are capped at 50 mₑ. A heavier mass is only rough, and the interpolation's noise can make it far too light.", "Coordinates of k are in the reciprocal axes of the conventional cell.", "The remaining notes are on the crystal's structure and ground state.", "r²SCAN can choose the wrong magnetic order, or give one to a crystal that really has none."], "caution": "Some of these results are doubtful; see the notes after them.", "structure": {"cell": {"a": 7.418, "b": 8.128, "c": 10.229}, "sites": [["Cs", "4e", 0, 0.25, 0.5996], ["Sr", "4a", 0, 0, 0], ["Cu", "4c", 0.25, 0.25, 0.25], ["F", "4e", 0, 0.25, 0.2026], ["F", "4e", 0, 0.25, 0.8855], ["F", "16j", 0.2232, 0.0864, 0.378]], "relaxed_in": "r²SCAN", "starting_structure": "a calculated one from the Alexandria database"}, "values": {"electron_mass_mₑ": 4.9, "electron_masses_by_direction_mₑ": {"along a": 1.7, "along b": "over 50", "along c": "over 50"}, "electron_density_of_states_mass_mₑ": 11, "effective_density_of_conduction_states_at_300_K_per_cm3": 9.7e+20, "conduction_bottom_at": "zone-boundary point k = (0.5, 0, 0.5)", "distance_to_the_next_conduction_band_of_its_spin_eV": 0.61, "hole_mass_mₑ": 17, "hole_masses_by_direction_mₑ": {"along c": 11, "along b": 17, "along a": 38}, "hole_density_of_states_mass_mₑ": 10, "effective_density_of_valence_states_at_300_K_per_cm3": 8.4e+20, "valence_top_at": "zone-boundary point k = (0.5, 0, 0.5)", "distance_to_the_next_valence_band_of_its_spin_eV": 0.36}, "ground_state": {"method": "r²SCAN", "program": "dft", "energy_above_hull_meV_per_atom": 9, "magnetic_order": "antiferromagnetic"}, "notes_on_the_results": {"notes": ["The conduction band comes within 0.02 eV of its bottom at the zone-boundary point k = (0.5, 0, 0.5) too.", "Electrons, whose edge lies at the zone-boundary point k = (0.5, 0, 0.5): 1.68 mₑ along a, 110 along b and 170 along c, with a harmonic mean of 4.92. Their band comes within 0.02 eV of that edge at the zone-boundary point k = (0.5, 0, 0.5), where the gap counts as direct. Their density-of-states mass, with all bands and valleys, is 11.4 mₑ. At the edge's own wavevector, the next band of its spin lies 0.78 eV higher. Among the states within 0.1 eV of the edge, that vertical distance falls to about 0.61 eV.", "The gap of these bands, 1.44 eV, is well under HSE06's, 3.60, but HSE06 can overstate the gaps of such compounds, so either may be the nearer.", "The remaining notes are on the crystal's structure and ground state.", "Without a U, the gap in r²SCAN of a compound with moments on an open d shell can be several times too narrow."], "on_the_method": {"known_error": "We have no test on magnets or on bands as narrow as its electrons' and holes', whose masses depend strongly on the functional, and whose real carriers often hop as small polarons."}}, "run_times": {"this_property": ["r²SCAN single point with band energies, 6 runs (18 atoms, 5×5×5 k-mesh, spin-polarised): from 30 s (bands at 57 k-points) to 76 s (bands at 320 k-points) on 16 vCPUs (Intel Xeon), summing to 5.0 min.", "BoltzTraP2, band interpolation and Boltzmann transport (18 atoms, 8 bands, 569 irreducible k-points): 6 s on 4 vCPUs (AMD EPYC).", "Together these used 80 vCPU-minutes."]}}